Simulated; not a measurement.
{"formula": "Rb3NaMg2Pb2", "space_group": "Pm", "property": "relaxed structure and formation energy", "method": {"name": "r²SCAN", "program": "our DFT code", "known_error": "On alloys and other crystals with few anions or none in our tests, it missed measured formation enthalpies by 0.05 eV per atom and volumes by 1.5% on average. Its competing phases and elements may have used any of our builds. Put on one zero, their energies agreed within 0.13 meV per atom in nine of ten, but about one magnetic run in fifty ended in another state."}, "notes": ["The hull is built from a list of measured and predicted phases of these elements, in the same method. Most of those were relaxed by a learned potential and then loosely by DFT, which in a few left the potential's cell as it was.", "Without spin–orbit coupling, which lowers free atoms of Tl, Pb, Bi and Po, the cohesive energy is too high.", "A label such as Rb1 counts that element's sites, in the structure's order.", "The formation energy is relative to bcc Rb, bcc Na, hcp Mg and fcc Pb.", "Our list of phases has no other structure of this formula, so none was compared."], "caution": "Some of these results are doubtful; see the notes after them.", "values": {"formation_energy_eV_per_atom": -0.194, "energy_above_hull_meV_per_atom": 39, "cohesive_energy_eV_per_atom": 1.74, "band_gap_eV": 0.0, "states_at_fermi_level_per_eV_per_atom": 0.011, "unenhanced_sommerfeld_coefficient_mJ_per_K2_per_mol_of_atoms": 0.02, "density_g_per_cm3": 3.68, "volume_Å3_per_atom": 41.83, "magnetic_order": "none", "formation_energy_with_spin_orbit_eV_per_atom": -0.214, "band_gap_with_spin_orbit_eV": 0.0, "states_at_fermi_level_with_spin_orbit_per_eV_per_atom": 0.015, "dimensions_of_bonding": 3, "is_polar": true, "nearest_neighbours_Å": {"Mg–Pb": 2.83, "Na–Pb": 3.39, "Rb–Pb": 3.75}, "neighbours": {"Rb1": "4 Pb (1 at 3.75, 1 at 3.96 and 2 at 4.08 Å), 3 Rb (1 at 3.83 and 2 at 4.31 Å), 4 Mg (2 at 4.19 and 2 at 4.35 Å) and 2 Na at 4.31 Å", "Rb2": "4 Pb (1 at 3.82, 2 at 3.83 and 1 at 4.02 Å), 3 Rb (1 at 3.83 and 2 at 4.12 Å), 2 Na at 4.00 Å and 4 Mg (2 at 4.17 and 2 at 4.19 Å)", "Rb3": "4 Pb (2 at 3.91, 1 at 3.94 and 1 at 4.04 Å), 2 Na at 3.98 and 4.51 Å, 4 Rb (2 at 4.12 and 2 at 4.31 Å) and 4 Mg (2 at 4.12 and 2 at 4.33 Å)", "Na": "3 Pb (1 at 3.39 and 2 at 3.85 Å), 4 Mg (2 at 3.84 and 2 at 4.23 Å) and 6 Rb at 3.98 to 4.51 Å", "Mg": "2 Pb at 2.83 and 2.84 Å (178° apart), 2 Mg at 3.24 and 3.27 Å, 2 Na at 3.84 and 4.23 Å and 6 Rb at 4.12 to 4.35 Å", "Pb1": "2 Mg at 2.84 Å (70° apart), 6 Rb at 3.75 to 4.02 Å and 2 Na at 3.85 Å", "Pb2": "2 Mg at 2.83 Å (71° apart), 1 Na at 3.39 Å and 6 Rb at 3.83 to 4.08 Å"}, "lowest_mixture_of_other_formulas": [{"formula": "Rb2MgPb", "space_group": "Cmcm", "share_of_atoms": 0.75, "formation_energy_eV_per_atom": -0.227, "structure_is_from": "OQMD"}, {"formula": "Na2MgPb", "space_group": "P6_3/mmc", "share_of_atoms": 0.25, "formation_energy_eV_per_atom": -0.251, "structure_is_from": "the Materials Project"}], "energy_above_that_mixture_meV_per_atom": 39}, "structure": {"cell": {"a": 7.325, "b": 6.511, "c": 7.162, "beta": 101.56}, "sites": [["Rb", "1a", 0, 0, 0], ["Rb", "1a", 0.3548, 0, 0.6729], ["Rb", "1b", 0.0751, 0.5, 0.4021], ["Na", "1b", 0.677, 0.5, 0.7072], ["Mg", "2c", 0.5544, 0.249, 0.2122], ["Pb", "1a", 0.8012, 0, 0.4744], ["Pb", "1b", 0.3195, 0.5, 0.944]], "relaxed_in": "r²SCAN", "before_relaxation": {"source": "a calculated one from the Open Quantum Materials Database", "space_group": "Pm", "cell": {"a": 7.184, "b": 6.565, "c": 7.258, "beta": 102.48}, "sites": [["Rb", "1a", 0, 0, 0], ["Rb", "1a", 0.3675, 0, 0.6724], ["Rb", "1b", 0.0809, 0.5, 0.389], ["Na", "1b", 0.7034, 0.5, 0.7159], ["Mg", "2c", 0.5519, 0.2498, 0.2076], ["Pb", "1a", 0.8108, 0, 0.4707], ["Pb", "1b", 0.3143, 0.5, 0.929]]}}, "notes_on_the_results": {"notes": ["DFT reaches this structure both by itself and after a learned potential has taken the relaxation's first steps. No distortion of lower symmetry was looked for, except any that an order of spins or orbitals brings, so the crystal may be unstable against one.", "The values with spin–orbit coupling rest on a further run, with no atom moved. All the others leave it out. In our tests on six compounds, our DFT code and VASP differed by 0.01 eV per atom on average in the coupling's effect on the formation energy. The coupling's change in the states at the Fermi level is only rough, above all near a band's edge, since its tetrahedra aren't corrected for the bands' curvature. The states vary steeply with energy near the Fermi level, so their average can be far from the density at that level itself.", "The states at the Fermi level are averaged over about 0.1 eV. The mesh of k-points doesn't resolve so few, so they and the Sommerfeld coefficient are only rough.", "No moments survive from a start with parallel spins.", "Any gap is under 0.05 eV, as the valence and conduction bands touch or nearly do. They are at most 0.01 eV apart.", "With spin–orbit coupling any gap is at most 0.04 eV.", "Its bands, in r²SCAN, touch or overlap only slightly, and that functional can close a real gap."]}, "run_times": {"relaxation_and_ground_state": ["The learned potential PET-MAD, first guess at the structure, which DFT may not use (8 atoms): 15 s on 4 vCPUs (AMD EPYC).", "Our DFT code, r²SCAN single point, 4 runs (8 atoms): from 9 s (96 k-points, light settings) to 33 s (96 k-points, spin-polarised, light settings) on 4 vCPUs, summing to 99 s.", "Our DFT code, r²SCAN relaxation, 3 runs (8 atoms): from 12 s (120 k-points, 2 steps) to 23 s (280 k-points, 3 steps) on 16 vCPUs, summing to 56 s.", "Our DFT code, r²SCAN relaxation (8 atoms, 40 k-points, 5 steps): 22 s on 4 vCPUs (Intel Xeon).", "Our DFT code, r²SCAN single point with band energies (8 atoms, 126 k-points, bands at 221 k-points): 19 s on 16 vCPUs (Intel Xeon).", "Our DFT code, r²SCAN single point with band energies (8 atoms, 126 k-points, bands at 25 k-points): 42 s on 4 vCPUs (Intel Xeon).", "Our DFT code, r²SCAN single point with density of states (8 atoms, 75 k-points, 600-point k-mesh for the density of states): 19 s on 16 vCPUs (Intel Xeon).", "Our DFT code, r²SCAN+SOC single point with density of states (8 atoms, 75 k-points, 600-point k-mesh for the density of states): 2.4 min on 16 vCPUs (Intel Xeon).", "Our DFT code, r²SCAN+SOC single point with band energies (8 atoms, 75 k-points, bands at 14 k-points): 20 s on 16 vCPUs (Intel Xeon).", "Together these used 80 vCPU-minutes."]}}